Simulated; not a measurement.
{"formula": "U2Co2Al", "space_group": "P4/mbm", "property": "electric field gradients and quadrupole couplings", "method": {"name": "r²SCAN", "program": "dft", "known_error": "In our tests on 74 crystals, none a known magnet or with a U, 83 quadrupole couplings lay typically 10% from the measured ones, but small ones can be far off, and in four salts with nearly degenerate d orbitals Fe's Mössbauer splittings were mostly 1.6 to 3 times too large."}, "notes": ["The gradients are for atoms at rest. Vzz is the tensor's principal value of largest size. A coupling is the size of eQVzz/h, for the isotope's tabulated quadrupole moment Q (Stone, IAEA, INDC(NDS)-0833, 2021).", "Spin–orbit coupling is left out, which can move the gradients at and beside U. In our tests it moved some heavy elements' by next to nothing, and Bi's in Bi₂Se₃ by over half.", "The gradients are those of the magnetic state, whose order, uneven filling of the orbitals or slight distortion can give a site a gradient or an asymmetry that the structure's symmetry forbids. Where it makes a site's atoms differ, the largest is given. An NQR line leaves out the hyperfine field of that order, which would split it.", "The remaining notes are on the crystal's structure and ground state.", "r²SCAN puts the magnetic metals Cr, Fe and Co too low in energy beside many of their compounds, so one that has been made can seem unstable, most of all where that element is among its competing phases.", "A partly filled 5f shell has several states in r²SCAN, and a calculation can end in one that is up to 0.1 eV per atom above the lowest, with another gap and another ranking of the magnetic orders. In our tests, r²SCAN's volumes for metals with moments on uranium ran from 4% too small to 7% too large.", "DFT can miss strong correlation in the 5f bands of uranium, so the real states at the Fermi level may be quite different.", "r²SCAN can give a metal moments that are too large, or that the real one lacks, and can choose the wrong order."], "caution": "Some of these results are doubtful; see the notes after them.", "structure": {"cell": {"a": 6.923, "c": 3.584}, "sites": [["U", "4g", 0.1665, 0.6665, 0], ["Co", "4h", 0.3572, 0.8572, 0.5], ["Al", "2b", 0, 0, 0.5]], "relaxed_in": "r²SCAN", "starting_structure": "a calculated one from the Materials Project"}, "values": {"sites": {"U": {"Vzz_1e21_V_per_m2": null}, "Co": {"Vzz_1e21_V_per_m2": -7.05, "asymmetry": 0.46, "isotope": "59Co", "quadrupole_coupling_size_MHz": 71.6, "highest_NQR_line_MHz": 15.0}, "Al": {"Vzz_1e21_V_per_m2": 1.68, "asymmetry": 0.0, "Vzz_axis": "along c", "isotope": "27Al", "quadrupole_coupling_size_MHz": 5.97, "highest_NQR_line_MHz": 1.79}}}, "ground_state": {"method": "r²SCAN", "program": "dft", "energy_above_hull_meV_per_atom": 118, "magnetic_order": "ferrimagnetic"}, "notes_on_the_results": {"notes": ["In 10²¹ V/m², Vzz comes out as +35.4 (asymmetry 0.24) at U. That isn't given as a value, since the f shell may be partly filled, and this calculation can't be relied on for which of its orbitals are filled.", "By Löwdin's projections, Al's p orbital along the axis of Vzz holds 0.64 electrons, and the two across it 0.72 each on average. These counts move charge from anions to cations, so they compare only between sites with like neighbours, and to about 0.03 electron. In our tests an imbalance of under 0.2 electron followed the gradient poorly.", "At Co, a coarser mesh of k-points may change the gradient by up to a quarter, or by 0.04 × 10²¹ V/m² where it is small.", "The remaining notes are on the crystal's structure and ground state.", "The ground state's moments on uranium are the spins alone, without the orbital moments that spin–orbit coupling brings. The real moments on uranium, and their order, may be quite different, and in many such metals they vanish.", "Spin–orbit coupling takes the ground state's density of states at the Fermi level from 0.82 to 1.12 per eV per atom. So large a change may come from a sharp peak, and is then unreliable."]}, "run_times": {"this_property": ["r²SCAN single point with electric field gradients, 2 runs (10 atoms, spin-polarised): 60 s (1,078 k-points) and 2.8 min (2,352 k-points) on 16 vCPUs (AMD EPYC).", "r²SCAN single point (10 atoms, 512 k-points, spin-polarised): 2.4 min on 4 vCPUs (AMD EPYC).", "Together these used 69 vCPU-minutes."]}}